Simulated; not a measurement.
{"material": "amorphous Si₅₂B₃₆Sr₁₂ oxide", "family": "silicate glasses and oxynitrides", "design": {"base": "Si", "second": "B", "second_percent": 36, "third": "Sr", "third_percent": 12, "fourth": null, "fourth_percent": 0, "nitrogen": 0}, "nominal_atomic_percent": {"B": 13.33, "O": 62.96, "Si": 19.26, "Sr": 4.44}, "method": "One cell of this glass, which learned potentials quenched from the melt and DFT then relaxed. One cell's values scatter about the glass's. Springs kept the hot anions from pairing. So fast a quench leaves more disorder than a real glass has, and the composition may really crystallise or unmix. VASP then calculated the cells in r²SCAN+rVV10 at one k-point, without spin. A cell counts as relaxed if no force is over 0.15 eV/Å. A learned potential proposes how the ions follow a strain or a field, and directions in which it slides are pinned. That can leave one cell's modulus a fifth too high. The moduli are Voigt's averages, an upper bound. Neighbours are counted within 1.32 times the cation's usual distance to its three nearest anions, and their means are over the cations. The mean bond length averages each kind of bond's median. The formation energy is from the elements' crystals and molecules, whose runs had their own cutoff and k-meshes, with no correction. The electrons' responses are plain r²SCAN's. The spectrum is of independent electrons on a finer mesh, with the empty bands raised by HSE06's shift. Tauc's line is fitted where α is 30,000 to 200,000 per cm, and no gap is given where it ends well below the cells' lowest transitions. The index is at 633 nm, from ε∞ in a finite field, with that spectrum's dispersion.", "check_against_measurements": {"summary": "Against measurements on dense films and bulk glasses of oxides and oxynitrides, this method's mean error, and its root-mean-square error in a change, were: density 1% low and 5% (45 cases); Young's modulus 18% low and 21% (29 cases); index 1% high and 3% (34 cases); dielectric constant κ 3% low and 37% (76 cases); Tauc gap 13% low and 23% (31 cases, and 1 with no value). Over amorphous materials of all sorts, they were 1% high and 2% for 50 bond lengths, and 1% high and 13% for 53 coordination numbers. No formation energy or thermal conductivity was compared.", "properties": {"density": {"bar": "met", "least_change_taken_as_resolved": "12%"}, "Young's modulus": {"bar": "missed, with an error in a change of 21% (23% among films), against a bar of 11% and 64% for predicting no change", "least_change_taken_as_resolved": "26%"}, "refractive index": {"bar": "missed, with an error in a change of 4.1% among films, against a bar of 3.5% and 19% for predicting no change", "least_change_taken_as_resolved": "7%"}, "dielectric constant κ": {"bar": "missed, with an error in a change of 37% (45% among films), against a bar of 15% and 90% for predicting no change", "least_change_taken_as_resolved": "57%"}, "Tauc gap": {"bar": "missed, with an error in a change of 23%, against a bar of 9% and 39% for predicting no change", "least_change_taken_as_resolved": "26%"}, "mean bond length": {"bar": "missed, with an error in a change of 2.7% among films, against a bar of 2% and 22% for predicting no change", "least_change_taken_as_resolved": "4%"}, "mean coordination number": {"bar": "missed, with an error in a change of 13% (15% among films), against a bar of 10% and 69% for predicting no change", "least_change_taken_as_resolved": "17%"}}}, "atoms_in_the_cell": {"B": 14, "O": 63, "Si": 19, "Sr": 4}, "density_g_per_cm3": 2.449, "youngs_modulus_gpa": 51.656, "mean_coordination": 4.054, "mean_bond_length_angstrom": 1.762, "formation_energy_ev_per_atom": -2.847, "static_dielectric_constant": 4.998, "refractive_index": 1.509, "tauc_gap_ev": 6.908, "bulk_modulus_gpa": 30.621, "shear_modulus_gpa": 21.191, "electronic_dielectric_constant": 2.251, "hse06_gap_between_levels_at_gamma_ev": 6.114, "failures": [], "structure_from_the_learned_potential": {"cubic_cell_side_angstrom": 11.197, "positions_angstrom": {"B": [[6.548, 7.913, 7.474], [7.074, 1.682, 5.194], [4.902, 3.663, 10.278], [4.1, 0.358, 2.977], [4.145, 0.857, 7.957], [9.327, 6.171, 9.556], [10.965, 3.633, 6.357], [4.843, 10.685, 9.862], [10.171, 7.103, 2.117], [6.244, 5.405, 3.029], [1.466, 7.223, 2.449], [11.187, 0.478, 1.543], [3.958, 4.415, 6.277], [6.756, 9.576, 9.345]], "O": [[10.004, 7.093, 6.425], [9.873, 8.282, 2.784], [6.332, 6.121, 4.102], [3.189, 1.526, 8.688], [7.935, 1.691, 2.132], [9.537, 5.43, 3.982], [5.05, 5.254, 2.266], [4.759, 2.333, 10.597], [5.6, 0.366, 2.853], [2.158, 2.004, 11.184], [0.791, 7.043, 8.075], [8.393, 2.992, 11.107], [1.911, 6.319, 10.336], [4.733, 7.893, 2.488], [7.305, 4.64, 2.472], [4.879, 11.031, 8.514], [7.896, 2.388, 5.998], [10.429, 10.927, 2.658], [9.244, 0.896, 7.685], [3.779, 4.419, 10.159], [3.593, 3.391, 5.482], [0.606, 10.682, 0.662], [1.012, 1.225, 2.267], [5.901, 9.421, 4.255], [3.508, 8.305, 4.832], [0.341, 8.467, 10.339], [3.661, 1.187, 1.884], [0.181, 2.772, 5.438], [10.419, 10.751, 9.621], [10.575, 5.978, 10.044], [7.931, 9.939, 2.821], [5.895, 2.303, 4.776], [2.558, 6.401, 2.276], [9.751, 3.669, 2.029], [3.828, 11.113, 10.646], [0.382, 4.904, 6.418], [9.072, 7.385, 8.921], [7.753, 2.911, 8.565], [1.481, 8.343, 3.187], [7.369, 0.397, 4.828], [3.384, 5.68, 6.24], [9.156, 6.314, 1.64], [10.286, 1.348, 0.827], [8.346, 5.26, 9.625], [0.282, 6.678, 1.968], [3.637, 10.218, 3.031], [9.806, 9.533, 7.437], [7.883, 10.255, 9.055], [5.909, 10.002, 10.342], [6.306, 8.462, 8.679], [3.988, 6.616, 8.777], [7.725, 8.138, 6.794], [3.593, 1.057, 4.247], [4.473, 1.194, 6.697], [1.212, 7.053, 5.376], [2.381, 3.478, 2.281], [4.227, 6.688, 0.243], [9.485, 9.514, 0.572], [9.958, 3.435, 7.283], [1.295, 9.726, 5.507], [4.957, 4.462, 7.258], [5.676, 7.078, 6.872], [6.159, 4.181, 10.268]], "Si": [[4.425, 8.963, 3.667], [2.278, 2.051, 1.647], [9.325, 10.705, 8.465], [4.526, 6.08, 7.372], [1.867, 8.461, 4.802], [8.725, 2.399, 7.379], [9.425, 9.764, 2.183], [3.478, 6.016, 10.191], [7.714, 3.797, 9.914], [9.218, 8.047, 7.466], [3.366, 1.445, 10.322], [6.726, 10.707, 3.617], [0.343, 6.501, 6.608], [4.382, 1.967, 5.291], [8.925, 4.951, 2.597], [10.849, 9.85, 10.891], [9.092, 2.324, 1.27], [0.607, 7.001, 9.702], [4.135, 6.548, 1.857]], "Sr": [[0.845, 0.57, 4.587], [8.12, 7.463, 4.447], [0.822, 4.486, 3.704], [5.813, 2.616, 1.867]]}}, "structure_relaxed_by_dft": {"cubic_cell_side_angstrom": 11.147, "positions_angstrom": {"B": [[6.521, 7.984, 7.403], [7.03, 1.701, 5.18], [4.843, 3.64, 10.197], [4.076, 0.357, 2.926], [4.125, 0.873, 7.903], [9.308, 6.075, 9.536], [10.896, 3.642, 6.335], [4.818, 10.662, 9.829], [10.115, 7.043, 2.108], [6.184, 5.295, 3.086], [1.461, 7.203, 2.395], [0.009, 0.464, 1.586], [3.96, 4.44, 6.185], [6.736, 9.592, 9.316]], "O": [[9.946, 7.067, 6.361], [9.804, 8.204, 2.803], [6.254, 5.96, 4.195], [3.129, 1.509, 8.618], [7.937, 1.621, 2.35], [9.507, 5.395, 3.975], [5.007, 5.168, 2.29], [4.693, 2.31, 10.522], [5.58, 0.369, 2.816], [2.091, 2.0, 11.121], [0.815, 7.066, 7.982], [8.135, 2.834, 0.072], [1.963, 6.392, 10.254], [4.773, 7.815, 2.488], [7.266, 4.578, 2.497], [4.897, 11.038, 8.485], [7.821, 2.413, 6.012], [10.425, 10.834, 2.699], [9.249, 0.867, 7.581], [3.727, 4.4, 10.048], [3.561, 3.405, 5.419], [0.655, 10.639, 0.698], [0.999, 1.261, 2.293], [5.881, 9.391, 4.244], [3.482, 8.272, 4.787], [0.344, 8.487, 10.235], [3.643, 1.198, 1.838], [0.141, 2.783, 5.401], [10.388, 10.807, 9.633], [10.587, 5.989, 9.973], [7.908, 9.89, 2.827], [5.862, 2.321, 4.723], [2.559, 6.385, 2.238], [9.702, 3.624, 2.014], [3.753, 11.043, 10.578], [0.387, 4.896, 6.409], [8.929, 7.212, 8.823], [7.76, 2.8, 8.617], [1.469, 8.336, 3.114], [7.311, 0.399, 4.859], [3.38, 5.711, 6.169], [9.096, 6.254, 1.631], [10.2, 1.288, 0.871], [8.409, 5.103, 9.758], [0.277, 6.642, 1.923], [3.632, 10.157, 2.968], [9.855, 9.441, 7.527], [7.877, 10.254, 9.038], [5.897, 10.011, 10.329], [6.26, 8.508, 8.614], [4.06, 6.604, 8.709], [7.714, 8.23, 6.747], [3.565, 1.049, 4.199], [4.443, 1.214, 6.641], [1.188, 7.0, 5.264], [2.378, 3.507, 2.24], [4.281, 6.611, 0.235], [9.481, 9.465, 0.591], [9.894, 3.446, 7.272], [1.255, 9.663, 5.478], [4.995, 4.494, 7.141], [5.676, 7.14, 6.766], [6.102, 4.155, 10.197]], "Si": [[4.421, 8.916, 3.632], [2.258, 2.068, 1.631], [9.326, 10.674, 8.453], [4.555, 6.109, 7.27], [1.843, 8.427, 4.733], [8.692, 2.376, 7.364], [9.401, 9.694, 2.206], [3.51, 6.012, 10.11], [7.659, 3.698, 9.954], [9.18, 7.995, 7.441], [3.291, 1.427, 10.255], [6.712, 10.686, 3.604], [0.342, 6.494, 6.533], [4.349, 1.977, 5.232], [8.882, 4.901, 2.597], [10.832, 9.848, 10.856], [9.016, 2.243, 1.377], [0.643, 7.028, 9.61], [4.142, 6.484, 1.847]], "Sr": [[0.79, 0.582, 4.615], [8.004, 7.399, 4.435], [0.85, 4.488, 3.699], [5.843, 2.558, 1.778]]}}, "run_times": ["melt and quench on the learned potential PET-MAD-S 1.6 (with VASP's single points, to correct its pressure), 6 runs (97 to 103 atoms): 4,350 to 5,106 s each on 4 vCPUs (Intel Xeon).", "r²SCAN+rVV10 relaxation in VASP, 6 runs (97 to 103 atoms): 294 to 1,303 s each on 16 vCPUs (AMD EPYC, Intel Xeon).", "r²SCAN response to a field in VASP, 4 runs (97 to 100 atoms): 801 to 1,680 s each on 16 vCPUs (AMD EPYC, Intel Xeon).", "r²SCAN+rVV10 force constants in VASP, 4 runs (97 to 100 atoms): 436 to 774 s each on 16 vCPUs (AMD EPYC, Intel Xeon).", "r²SCAN+rVV10 elastic constants in VASP, 6 runs (97 to 103 atoms): 683 to 1,530 s each on 16 vCPUs (AMD EPYC, Intel Xeon).", "HSE06 levels in VASP, 4 runs (97 to 100 atoms): 129 to 212 s each on 16 vCPUs (AMD EPYC).", "r²SCAN optical spectrum in VASP, 4 runs (97 to 100 atoms): 454 to 881 s each on 16 vCPUs (AMD EPYC, Intel Xeon).", "r²SCAN response to a field in VASP (again, by damped steps, as the Born charges had missed their sum rule), 2 runs (97 atoms): 1,309 to 3,187 s each on 16 vCPUs (AMD EPYC)."]}